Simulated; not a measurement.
{"formula": "La6Au5Zn", "space_group": "Immm", "property": "relaxed structure and formation energy", "method": {"name": "r²SCAN", "program": "our DFT code", "known_error": "On alloys and other crystals with few anions or none in our tests, it missed measured formation enthalpies by 0.05 eV per atom and volumes by 1.5% on average. Its competing phases and elements may have used any of our builds. Put on one zero, their energies agreed within 0.13 meV per atom in nine of ten, but about one magnetic run in fifty ended in another state."}, "notes": ["A learned potential took the relaxation's first steps, and DFT finished it. No distortion of lower symmetry was looked for, except any that an order of spins or orbitals brings, so the crystal may be unstable against one.", "The values with spin–orbit coupling rest on a further run, with no atom moved. All the others leave it out. In our tests on six compounds, our DFT code and VASP differed by 0.01 eV per atom on average in the coupling's effect on the formation energy.", "The hull is built from a list of measured and predicted phases of these elements, in the same method. Most of those were relaxed by a learned potential and then loosely by DFT, which in a few left the potential's cell as it was.", "In our tests the cohesive energies of 22 transition metals missed by 0.4 eV per atom on average, and a compound carries its elements' errors in proportion.", "The states at the Fermi level are averaged over about 0.1 eV.", "A label such as La1 counts that element's sites, in the structure's order.", "The formation energy is relative to double hcp La, fcc Au and hcp Zn.", "Our list of phases has no other structure of this formula, so none was compared."], "values": {"formation_energy_eV_per_atom": -0.754, "energy_above_hull_meV_per_atom": 51, "cohesive_energy_eV_per_atom": 4.27, "band_gap_eV": 0.0, "states_at_fermi_level_per_eV_per_atom": 0.69, "unenhanced_sommerfeld_coefficient_mJ_per_K2_per_mol_of_atoms": 1.64, "density_g_per_cm3": 9.71, "volume_Å3_per_atom": 26.84, "magnetic_order": "none", "formation_energy_with_spin_orbit_eV_per_atom": -0.771, "band_gap_with_spin_orbit_eV": 0.0, "states_at_fermi_level_with_spin_orbit_per_eV_per_atom": 0.68, "dimensions_of_bonding": 3, "is_polar": false, "nearest_neighbours_Å": {"La–Au": 3.12, "La–Zn": 3.28}, "neighbours": {"La1": "6 Au (2 at 3.12, 2 at 3.23 and 2 at 3.28 Å), 2 Zn at 3.28 Å and 6 La (1 at 3.69, 4 at 3.79 and 1 at 3.86 Å)", "La2": "7 Au at 3.23 to 3.45 Å, 1 Zn at 3.31 Å and 6 La (2 at 3.73, 1 at 3.76 and 3 at 3.79 Å)", "Au1": "8 La (4 at 3.23 and 4 at 3.30 Å)", "Au2": "8 La (2 at 3.23, 4 at 3.25 and 2 at 3.28 Å) [cube]", "Au3": "8 La (2 at 3.12, 4 at 3.27 and 2 at 3.45 Å)", "Zn": "8 La (4 at 3.28 and 4 at 3.31 Å)"}, "shortest_distances_of_other_pairs_Å": {"Au–Zn": 3.61, "Au–Au": 3.78}, "lowest_mixture_of_other_formulas": [{"formula": "LaAu", "space_group": "Cmcm", "share_of_atoms": 0.833, "formation_energy_eV_per_atom": -0.9, "structure_is_from": "the Materials Project"}, {"formula": "LaZn", "space_group": "Pm-3m", "share_of_atoms": 0.167, "formation_energy_eV_per_atom": -0.329, "structure_is_from": "the Materials Project"}], "energy_above_that_mixture_meV_per_atom": 51}, "structure": {"cell": {"a": 5.302, "b": 7.55, "c": 16.093}, "sites": [["La", "4g", 0, 0.2445, 0], ["La", "8l", 0, 0.2507, 0.3315], ["Au", "2b", 0, 0.5, 0.5], ["Au", "4i", 0, 0, 0.1685], ["Au", "4j", 0.5, 0, 0.3478], ["Zn", "2c", 0.5, 0.5, 0]], "relaxed_in": "r²SCAN", "before_relaxation": {"source": "a calculated one from the Alexandria database", "space_group": "Immm", "cell": {"a": 5.326, "b": 7.559, "c": 16.149}, "sites": [["La", "4g", 0, 0.2439, 0], ["La", "8l", 0, 0.251, 0.3314], ["Au", "2b", 0, 0.5, 0.5], ["Au", "4i", 0, 0, 0.1685], ["Au", "4j", 0.5, 0, 0.3466], ["Zn", "2c", 0.5, 0.5, 0]]}}, "notes_on_the_results": {"notes": ["No lower state came from starting with parallel or opposed spins."]}, "run_times": {"relaxation_and_ground_state": ["The learned potential PET-MAD, first guess at the structure, which DFT may not use (12 atoms): 15 s on 4 vCPUs (AMD EPYC).", "Our DFT code, r²SCAN single point, 8 runs (12 atoms): from 16 s (120 k-points, light settings) to 47 s (120 k-points, spin-polarised, light settings) on 4 vCPUs (AMD EPYC), summing to 4.0 min.", "Our DFT code, r²SCAN single point, 3 runs: from 15 s (12 atoms, 320 k-points) to 29 s (24 atoms, 60 k-points, spin-polarised, light settings) on 16 vCPUs (AMD EPYC), summing to 67 s.", "Our DFT code, r²SCAN relaxation (12 atoms, 135 k-points, 5 steps): 21 s on 16 vCPUs (AMD EPYC).", "Our DFT code, r²SCAN single point with band energies (12 atoms, 144 k-points, bands at 136 k-points): 21 s on 16 vCPUs (AMD EPYC).", "Our DFT code, r²SCAN single point with density of states (12 atoms, 72 k-points, 576-point k-mesh for the density of states): 13 s on 16 vCPUs (AMD EPYC).", "Our DFT code, r²SCAN+SOC single point with density of states (12 atoms, 72 k-points, 576-point k-mesh for the density of states): 63 s on 16 vCPUs (AMD EPYC).", "Together these used 66 vCPU-minutes."]}}